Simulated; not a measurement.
{"formula": "GeAs2", "space_group": "Pbam", "property": "electronic permittivity and Born charges", "method": {"name": "HSE06 perturbation theory, with the ions held, on the structure from r²SCAN+rVV10", "program": "dft", "known_error": "In our tests of HSE06 on 19 crystals without moments, the electronic permittivity was typically 2% from the measured one, and at worst 35% too low."}, "notes": ["The structure's stability wasn't tested in HSE06."], "caution": "Some of these results are doubtful; see the notes after them.", "values": {"electronic_permittivity": null, "refractive_index": null, "principal_refractive_indices": null, "birefringence": null, "reflectance_below_the_gap": null, "electronic_polarisability_Å3_per_formula_unit": null, "electronic_permittivity_tensor": null, "born_charges_e": null}, "structure": {"cell": {"a": 10.318, "b": 14.992, "c": 3.724}, "sites": [["Ge", "4g", 0.0835, 0.141, 0], ["Ge", "4h", 0.1993, 0.7672, 0.5], ["As", "4g", 0.1528, 0.2957, 0], ["As", "4g", 0.226, 0.5423, 0], ["As", "4h", 0.0576, 0.8985, 0.5], ["As", "4h", 0.1029, 0.6132, 0.5]], "relaxed_in": "r²SCAN+rVV10", "starting_structure": "a calculated one from the Materials Project"}, "ground_state": {"method": "r²SCAN+rVV10", "program": "dft", "energy_above_hull_meV_per_atom": 0, "magnetic_order": "none"}, "notes_on_the_results": {"notes": ["Those differ slightly, which adds to the error of any difference between the runs, and can by itself fail a check.", "The numbers that follow are only as calculated, and are too unsure to count as results. The response to a field didn't converge with the k-points of our usual mesh, and no finer one was run.", "Electronic permittivity ε∞, with the ions held: 10.81 along a, 9.91 along b and 12.39 along c, with a mean of 11.04. Well below the gap and above the vibrations, the mean gives a refractive index of 3.322, and the birefringence is 0.371. Light that passes straight through the layers has indices of 3.287 and 3.520, which differ by 0.233.", "Born charges in e, as means over directions: Ge1 +1.26 (principal values +0.21, +1.71 and +1.86), Ge2 +1.37 (principal values +0.26, +1.70 and +2.14), As1 −1.00 (principal values −1.50, −1.32 and −0.18), As2 −0.22 (principal values −0.65, −0.11 and +0.09), As3 −1.06 (principal values −1.70, −1.40 and −0.09), As4 −0.34 (principal values −0.78, −0.26 and +0.02).", "Where the gap without exact exchange is narrow or closed, as it is here, HSE06's electronic permittivity can be far off.", "The remaining notes are on the crystal's structure and ground state.", "At its size, the gap in r²SCAN+rVV10 is typically 20 to 40% too narrow, by our tests, and can be under half the real one."]}, "run_times": {"this_property": ["HSE06 single point (24 atoms, 16 k-points): 54 s on 16 vCPUs (AMD EPYC).", "HSE06 DFPT permittivity and Born charges with their ground state (24 atoms, 16 k-points): 44 min on 32 vCPUs (AMD EPYC).", "r²SCAN DFPT permittivity and Born charges with their ground state (24 atoms, 16 k-points): 4.9 min on 16 vCPUs (AMD EPYC).", "r²SCAN DFPT permittivity and Born charges with their ground state (24 atoms, 60 k-points, 280-point k-mesh for the density and further k-points of its own for the field's response): 6.2 min on 16 vCPUs (AMD EPYC).", "Together these used 26 vCPU-hours."]}}